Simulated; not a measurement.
{"formula": "SrIn3Ga", "space_group": "I4mm", "property": "relaxed structure and formation energy", "method": {"name": "r²SCAN", "program": "dft", "known_error": "On alloys and other crystals with few anions or none in our tests, it missed measured formation enthalpies by 0.05 eV per atom and volumes by 1.5% on average. Its competing phases and elements may have used any of our builds. Put on one zero, their energies agreed within 0.13 meV per atom in nine of ten, but about one magnetic run in fifty ended in another state."}, "notes": ["A learned potential took the relaxation's first steps, and DFT finished it. No distortion of lower symmetry was looked for, except any that an order of spins or orbitals brings, so the crystal may be unstable against one.", "The hull is built from a list of measured and predicted phases of these elements, in the same method. Most of those were relaxed by a learned potential and then loosely by DFT, which in a few left the potential's cell as it was.", "The states at the Fermi level are averaged over about 0.1 eV.", "A label such as In1 counts that element's sites, in the structure's order.", "The formation energy is relative to fcc Sr (ferromagnetic in r²SCAN, unlike the real metal; the moments lower that metal by about 8 meV per Sr atom), tetragonal In and α-Ga.", "Our list of phases has no other structure of this formula, so none was compared."], "structure": {"cell": {"a": 4.801, "c": 11.68}, "sites": [["Sr", "2a", 0, 0, 0], ["In", "2a", 0, 0, 0.3883], ["In", "4b", 0, 0.5, 0.2411], ["Ga", "2a", 0, 0, 0.614]], "relaxed_in": "r²SCAN", "before_relaxation": {"source": "a calculated one from the Alexandria database", "space_group": "I4mm", "cell": {"a": 4.818, "c": 11.982}, "sites": [["Sr", "2a", 0, 0, 0], ["In", "2a", 0, 0, 0.3893], ["In", "4b", 0, 0.5, 0.2409], ["Ga", "2a", 0, 0, 0.6138]]}}, "values": {"formation_energy_eV_per_atom": -0.417, "energy_above_hull_meV_per_atom": 8, "cohesive_energy_eV_per_atom": 2.78, "band_gap_eV": 0.0, "states_at_fermi_level_per_eV_per_atom": 0.19, "unenhanced_sommerfeld_coefficient_mJ_per_K2_per_mol_of_atoms": 0.45, "density_g_per_cm3": 6.19, "volume_Å3_per_atom": 26.92, "magnetic_order": "none", "dimensions_of_bonding": 3, "is_polar": true, "nearest_neighbours_Å": {"In–Ga": 2.64, "Sr–In": 3.64}, "neighbours": {"Sr": "12 In (4 at 3.64, 4 at 3.70 and 4 at 3.86 Å) and 4 Ga at 3.65 Å", "In1": "1 Ga at 2.64 Å, 4 In at 2.95 Å and 4 Sr at 3.64 Å", "In2": "2 Ga at 2.82 Å, 6 In (2 at 2.95 and 4 at 3.39 Å) and 4 Sr (2 at 3.70 and 2 at 3.86 Å) [distorted cuboctahedron]", "Ga": "5 In (1 at 2.64 and 4 at 2.82 Å) and 4 Sr at 3.65 Å"}, "lowest_mixture_of_other_formulas": [{"formula": "SrIn4", "space_group": "I4/mmm", "share_of_atoms": 0.75, "formation_energy_eV_per_atom": -0.407, "structure_is_from": "the Materials Project"}, {"formula": "SrGa4", "space_group": "I4/mmm", "share_of_atoms": 0.25, "formation_energy_eV_per_atom": -0.479, "structure_is_from": "the Materials Project"}], "energy_above_that_mixture_meV_per_atom": 8}, "notes_on_the_results": {"notes": ["No moments survive from a start with parallel spins.", "Its electrons could fill whole bands, but these overlap the next by at least 0.97 eV."]}, "run_times": {"relaxation_and_ground_state": ["The learned potential PET-MAD, first guess at the structure, which DFT may not use (5 atoms): 14 s on 4 vCPUs (AMD EPYC).", "r²SCAN single point, 4 runs (5 atoms): from 9 s (243 k-points, light settings) to 14 s (864 k-points) on 4 vCPUs (AMD EPYC), summing to 45 s.", "r²SCAN relaxation (5 atoms, 288 k-points, 5 steps): 14 s on 4 vCPUs (AMD EPYC).", "r²SCAN relaxation (5 atoms, 864 k-points, 5 steps): 9 s on 16 vCPUs (AMD EPYC).", "r²SCAN single point with band energies (5 atoms, 400 k-points, bands at 153 k-points): 14 s on 4 vCPUs (AMD EPYC).", "Together these used 8.2 vCPU-minutes."]}}